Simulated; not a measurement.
{"film": "amorphous In–Ga–Zn oxide (In:Ga:Zn = 1:1:2)", "atoms_in_a_cell": {"In": 18, "Ga": 18, "Zn": 36, "O": 90}, "method": "Plane-wave PAW calculations in our DFT code, on periodic amorphous cells of about 72 metal atoms, which a learned potential quenched and r²SCAN relaxed. The other methods are single points there, and the nuclei are at rest. DD-PBE0 has 1/ε∞ of exact exchange, and HISS is a double range-separated hybrid. DD-RSH-CAM has Thomas and Fermi's range here, counting the d shells, which isn't fitted to ε(q) as the published method's is. In the gaps that share is 0.28 and that range 1.28 Å⁻¹, while for ε∞ DD-PBE0's share is 1.11 over r²SCAN's ε∞ of the cell. The structures are from the one k-point (¼, ¼, ¼), and the levels and masses from a 2×2×2 mesh that includes Γ. Permittivities are by perturbation theory, with the field on a shifted 2×2×2 mesh. The middle of the smooth cutoff is at 540 eV, or 510 in the hybrids and 570 in TASK, and the ageing's trials were at 330.", "film's_making": "The film is modelled by 8 cubic, periodic and stoichiometric cells of 162 atoms, with no surface and no hydrogen of their own. A learned potential cooled each from a melt, at 30 K/ps from 1,900 to 700 K, at no pressure. Most compositions were cooled more slowly, but those like this one then tend to crystallise. r²SCAN relaxed the cells to zero pressure, though a cube keeps a shear stress of about 1 GPa, and aged them: it put a vacancy (neutral, and +2) or a proton at each O, or a hydride beside each metal atom, relaxed, undid that and relaxed again, and kept any form that was over 0.04 eV lower with no O–O or metal–metal bond. A wider search can still find lower ones. A sputtered or ALD film isn't made so, and its structure may differ.", "definitions": "The gap is from the highest filled level to the lowest empty one. The former is a localised tail state, so it isn't a Tauc gap. An edge's zero is the electrostatic potential within 0.5 Å of the O nuclei, less the free atom's, as a mean. It depends on the PAW datasets, so only changes between films in one method mean anything. Those aren't band offsets, since the zero moves with O's neighbours, as a core level does. The mass is the mean of three at the conduction band's minimum, with no carriers. The ions' part is harmonic and at fixed strain, and one soft mode can raise it greatly, so a film's is its cells' median. A metal atom is bonded to each O within 2.65 Å for In, 2.4 for Ga and 2.5 for Zn. The number of atoms that a state is spread over is the inverse of the sum of their shares' squares. Bragg strength is the mean of the three largest |⟨exp(ik·r)⟩|², and crystal-like atoms are counted by Steinhardt's q₆, each for the more ordered of the cations and the anions. A cell that passed 0.35 or 25% was dropped.", "known_errors": "In one cell of InGaZnO₄, Γ alone gave gaps within 0.05 eV (1.1%) of this mesh's in r²SCAN, TASK, HSE06, PBE0, DD-RSH-CAM and G₀W₀, and finer meshes raised r²SCAN's ε∞ by 0.4%. G₀W₀'s gap there, at Γ, was 21% wider from HSE06 than from r²SCAN. Before any ageing, eight cells of InGaZnO₄ that were three times as large had mean gaps at Γ 11 ± 4% narrower in r²SCAN and 7 ± 2% in HSE06 than eight of this size (with standard errors). So the gap isn't converged in size, probably since a larger cell holds a deeper tail state. In r²SCAN those cells were 1.3 ± 0.8% denser, and their mean bonds 0.1 to 0.2% longer. For ten cells drawn at random across the films, r²SCAN in VASP (at 600 eV, with its own PAW datasets) gave gaps at Γ 1.2 to 2.7% narrower than our DFT code's, and pressures of 0.8 to 1.1 GPa, which our DFT code's stiffnesses turn into 0.8 to 1.2% more volume. With harder datasets, at 750 eV and Γ alone, one of them had −0.6 GPa.", "lab_check": "Against measured films, r²SCAN's densities of InGaZnO₄, In₂O₃ and Ga₂O₃ were 2.3% off and the peaks of six bond lengths 0.9% (root mean squares), within our bars of 5 and 2%. Ten measured gaps, of eight compositions from In:Ga:Zn 1:0:1 to Ga₂O₃, were compared with the nearest of ours. On average HSE06's were 21% too narrow, which misses our bar of 15%, r²SCAN's 56%, TASK's 25% and those of G₀W₀ on r²SCAN 6%, while HISS's were 8% too wide, DD-PBE0's 9% and DD-RSH-CAM's 34%. A measured gap is an extrapolated onset, which leaves out the tail states that set these. HSE06's changes with composition were off by 18% of the measured changes (0.14 eV), within our bar of 50%. With no bar set, for InGaZnO₄ and Ga₂O₃ the root of DD-PBE0's ε∞ was 3 to 5% under the refractive index at 620 to 980 nm, and that ε∞ with the ions' part was 1 and 10% over the static permittivity. The masses and edges weren't checked.", "network_in_r²SCAN": {"percent_of_atoms_by_their_number_of_bonds": {"In": {"4": 6, "5": 47, "6": 47, "7": 1}, "Ga": {"4": 86, "5": 12, "6": 1}, "Zn": {"3": 3, "4": 81, "5": 16, "6": 0}, "O": {"2": 0, "3": 43, "4": 57, "5": 0}}, "bonds'_quartiles_Å": {"In–O": [2.105, 2.152, 2.224], "Ga–O": [1.831, 1.856, 1.889], "Zn–O": [1.938, 1.991, 2.05]}, "percent_of_linked_polyhedra_that_share": {"a corner": 83, "an edge": 17, "a face": 0}, "radius_of_a_cell's_widest_void_to_the_nuclei_Å": 2.6, "Bragg_strength": 0.19, "percent_of_crystal-like_atoms": 4, "mean_Bader_charges_e": {"In": 1.93, "Ga": 1.93, "Zn": 1.31, "O": -1.3}}, "edge_states_in_HSE06": {"highest_filled": {"atoms_that_it_is_spread_over": 12, "percent_on": {"In": 1, "Ga": 1, "Zn": 14, "O": 84}}, "lowest_empty": {"atoms_that_it_is_spread_over": 143, "percent_on": {"In": 18, "Ga": 9, "Zn": 23, "O": 50}}}, "warnings_on_these_values": ["permittivities: soft_polar_mode (in 6 of 8 cells)"], "values": {"gap, in eV": {"mean": {"r²SCAN": 1.36, "TASK": 2.32, "HSE06": 2.49, "HISS": 3.4, "DD-PBE0": 3.48, "DD-RSH-CAM": 4.29, "G₀W₀ on r²SCAN": 2.95}, "standard_deviation_over_cells": {"r²SCAN": 0.05, "TASK": 0.06, "HSE06": 0.06, "HISS": 0.06, "DD-PBE0": 0.06, "DD-RSH-CAM": 0.08, "G₀W₀ on r²SCAN": 0.1}}, "valence edge against a reference at the O atoms, in eV": {"mean": {"r²SCAN": -10.12, "TASK": -10.61, "HSE06": -10.96, "HISS": -11.98, "DD-PBE0": -11.59, "DD-RSH-CAM": -12.44}, "standard_deviation_over_cells": {"r²SCAN": 0.02, "TASK": 0.03, "HSE06": 0.03, "HISS": 0.03, "DD-PBE0": 0.04, "DD-RSH-CAM": 0.06}}, "conduction edge against a reference at the O atoms, in eV": {"mean": {"r²SCAN": -8.77, "TASK": -8.29, "HSE06": -8.47, "HISS": -8.58, "DD-PBE0": -8.12, "DD-RSH-CAM": -8.15}, "standard_deviation_over_cells": {"r²SCAN": 0.03, "TASK": 0.05, "HSE06": 0.04, "HISS": 0.03, "DD-PBE0": 0.04, "DD-RSH-CAM": 0.04}}, "electron's effective mass, in m₀": {"mean": {"r²SCAN": 0.238, "TASK": 0.299, "HSE06": 0.268}, "standard_deviation_over_cells": {"r²SCAN": 0.006, "TASK": 0.007, "HSE06": 0.006}}, "optical permittivity ε∞": {"mean": {"r²SCAN": 4.01, "DD-PBE0": 3.57}, "standard_deviation_over_cells": {"r²SCAN": 0.08, "DD-PBE0": 0.08}}, "ions' part of the static permittivity": {"median": {"r²SCAN": 8.0}, "standard_deviation_over_cells": {"r²SCAN": 1.1}}, "density, in g/cm³": {"mean": {"r²SCAN": 5.67}, "standard_deviation_over_cells": {"r²SCAN": 0.12}}, "mean In–O bond, in Å": {"mean": {"r²SCAN": 2.174}, "standard_deviation_over_cells": {"r²SCAN": 0.006}}, "mean Ga–O bond, in Å": {"mean": {"r²SCAN": 1.871}, "standard_deviation_over_cells": {"r²SCAN": 0.012}}, "mean Zn–O bond, in Å": {"mean": {"r²SCAN": 2.006}, "standard_deviation_over_cells": {"r²SCAN": 0.009}}, "mean number of bonds of In": {"mean": {"r²SCAN": 5.43}, "standard_deviation_over_cells": {"r²SCAN": 0.1}}, "mean number of bonds of Ga": {"mean": {"r²SCAN": 4.15}, "standard_deviation_over_cells": {"r²SCAN": 0.09}}, "mean number of bonds of Zn": {"mean": {"r²SCAN": 4.14}, "standard_deviation_over_cells": {"r²SCAN": 0.08}}, "mean number of bonds of O": {"mean": {"r²SCAN": 3.57}, "standard_deviation_over_cells": {"r²SCAN": 0.04}}}, "ageing_in_r²SCAN": {"trials": 3206, "of_which_lowered_the_cell": 16, "lower_forms_taken": 14, "each_cell's_fall_in_energy_eV": [0.09, 0.0, 0.0, 0.62, 0.28, 0.07, 0.07, 1.63], "like_trials_afterwards_at_random_sites": 192, "falls_of_over_0.04_eV_in_those": []}, "note_on_the_runs": "A run of the ageing, or of its test, holds dozens to hundreds of relaxations, of which only the longest gives the steps and atoms below. A figure in a warning there is one run's.", "run_times": ["anneals by molecular dynamics, and relaxations with a learned potential, and not DFT, 5 runs (162 atoms): 123 to 1,066 s each on one shared H100.", "r²SCAN relaxation of the atoms and the volume, in our DFT code, 12 runs (162 atoms): 10 to 17 s each on one H200.", "r²SCAN relaxations that age the cell, in our DFT code, 15 runs (161 to 163 atoms): 25 to 1,222 s each on one H200.", "r²SCAN relaxation of the atoms and the volume, in our DFT code, 3 runs (162 atoms): 30 to 45 s each on 16 vCPUs (AMD EPYC).", "permittivities by perturbation theory, in r²SCAN and then DD-PBE0, in our DFT code, 8 runs (162 atoms): 152 to 168 s each on one H200.", "single points in r²SCAN, TASK, HSE06, HISS, DD-PBE0, DD-RSH-CAM, with the search for lower states, in our DFT code, 8 runs (162 atoms): 169 to 206 s each on one H200.", "G₀W₀ on r²SCAN, in our DFT code, 8 runs (162 atoms): 35 to 46 s each on one H200.", "effective masses by perturbation theory, in r²SCAN, TASK and HSE06, in our DFT code, 8 runs (162 atoms): 20 to 25 s each on one H200.", "r²SCAN relaxations that test the cell's ageing, in our DFT code, 8 runs (161 atoms): 83 to 103 s each on one H200."]}